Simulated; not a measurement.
{"material": "amorphous Nd₀.₇Y₀.₃O₁.₅ on 4H-SiC", "family": "amorphous insulators on GaN and silicon carbide", "design": {"channel": "4H-SiC", "host": "Nd", "guest": "Y", "share": 0.3, "nitrogen": 0}, "what": "one periodic stack of partly crystallised Nd₀.₇Y₀.₃O₁.₅ and 4H-SiC(0001), with two interfaces", "formula": "Nd25Y11C120H24O66Si120", "method": "Quenched from the melt with the learned potential PET-MAD, and partly relaxed in r²SCAN (our DFT code) with the channel's inner planes held. The barriers use this stack's line-up, HSE06 edges for the channel, and dielectric-dependent PBE0 edges for the vibrating glass. The channel is two mirrored halves, whose backs are capped with hydrogen and face each other across a gap.", "check_against_measurements": {"summary": "Barriers for holes were compared with 18 photoemission values from three groups, mostly of simple oxides on GaN. A change of insulator within one group's values was 0.63 eV off, against 1.03 eV for predicting no change, but among the metal oxides alone it was hardly better than predicting no change. Barriers for electrons failed the same check (1.6 eV off, no better than no change), and oxynitrides, the interface's own dipole and the other properties are unchecked.", "properties": {"barrier for holes": {"bar": "missed, with an error in a change of 0.63 eV, where 0.5 was allowed and predicting no change gives 1.03", "least_change_taken_as_resolved": "0.65 eV"}}, "failed": {"barrier for electrons": "an error in a change of 1.63 eV, against a bar of 0.50 and 1.60 for predicting no change"}}, "known_limit": "Against 12 measured cases on GaN and SiC, ten of this method's conduction edges were within about 0.8 eV, as often high as low. MgO's was about 3 eV too low, and that of an oxide of Al and Ti 1.5 eV too high. So a change in the barrier for electrons between insulators was no better than predicting none. Where our DFT code holds a lanthanide's 4f shell in the core, it uses pslibrary's PAW files with an added f projector. That projector was set by agreement with VASP, so a repeat in VASP isn't wholly independent.", "caveats": ["The learned potential treated Nd as La. DFT has Nd with its 4f shell in the core, so the edges leave out any 4f levels.", "By our own rule, a cell is partly crystallised if its cations' strongest Bragg peak is over half a perfect crystal's. Glassy ones have 0.15 to 0.4 of it, and some lie between.", "The hybrid's gaps of these glasses can miss those of real films by about 2 eV either way. Silica's is 9.9 eV against a measured 8.9 (Afanas'ev and Stesmans, 2000), and MgO's barriers on GaN are 2.3 eV for holes and 0.1 for electrons, against a measured 1.2 and 2.8 (Supardan and colleagues, 2019)."], "caution": "Some of these results are doubtful; see the notes after them.", "quench_ps": 13.8, "partly_crystallised": true, "strongest_bragg_peak_of_the_cations": 0.548, "barriers_ev": {"electrons": -0.346, "holes": 2.28}, "r2scan_gap_at_one_k_point_ev": 0.987, "largest_force_left_ev_angstrom": 0.089, "structure_from_learned_potential": {"lattice_angstrom": [[9.228, 5.328, 0.0], [-9.228, 5.328, 0.0], [0.0, 0.0, 46.456]], "sites_fractional": [["Si", 0.9991, 0.5011, 0.5921], ["Si", 0.1663, 0.8371, 0.5909], ["Si", 0.9984, 0.0023, 0.591], ["Si", 0.1692, 0.3373, 0.5891], ["Si", 0.3319, 0.6689, 0.5888], ["Si", 0.3315, 0.1753, 0.5879], ["Si", 0.501, 0.5013, 0.5847], ["Si", 0.6658, 0.8334, 0.5912], ["Si", 0.4962, 0.0038, 0.5905], ["Si", 0.664, 0.3336, 0.5896], ["Si", 0.8353, 0.6669, 0.5911], ["Si", 0.8271, 0.1651, 0.591], ["C", 0.1643, 0.6683, 0.5767], ["C", 0.331, 0.0039, 0.5764], ["C", 0.1623, 0.168, 0.5754], ["C", 0.3344, 0.5035, 0.5748], ["C", 0.5004, 0.8366, 0.5769], ["C", 0.5012, 0.336, 0.5743], ["C", 0.6698, 0.6701, 0.5764], ["C", 0.8305, 0.9997, 0.577], ["C", 0.6636, 0.167, 0.5762], ["C", 0.8333, 0.5005, 0.5769], ["C", 0.9993, 0.8351, 0.5771], ["C", 0.9977, 0.3337, 0.5774], ["Si", 0.1656, 0.6668, 0.5361], ["Si", 0.3327, 0.0002, 0.5359], ["Si", 0.165, 0.1662, 0.5355], ["Si", 0.3334, 0.5004, 0.5347], ["Si", 0.5006, 0.8345, 0.5361], ["Si", 0.5005, 0.3336, 0.5345], ["Si", 0.6676, 0.6676, 0.5355], ["Si", 0.8328, 1.0, 0.5363], ["Si", 0.6663, 0.1665, 0.5359], ["Si", 0.8339, 0.5002, 0.5363], ["Si", 0.0, 0.8336, 0.5363], ["Si", 0.999, 0.3333, 0.5365], ["C", 0.1667, 0.5, 0.5223], ["C", 0.3333, 0.8333, 0.5223], ["C", 0.1667, 1.0, 0.5223], ["C", 0.3333, 0.3333, 0.5223], ["C", 0.5, 0.6667, 0.5223], ["C", 0.5, 0.1667, 0.5223], ["C", 0.6667, 0.5, 0.5223], ["C", 0.8333, 0.8333, 0.5223], ["C", 0.6667, 1.0, 0.5223], ["C", 0.8333, 0.3333, 0.5223], ["C", 0.0, 0.6667, 0.5223], ["C", 0.0, 0.1667, 0.5223], ["Si", 0.1667, 0.5, 0.4815], ["Si", 0.3333, 0.8333, 0.4815], ["Si", 0.1667, 1.0, 0.4815], ["Si", 0.3333, 0.3333, 0.4815], ["Si", 0.5, 0.6667, 0.4815], ["Si", 0.5, 0.1667, 0.4815], ["Si", 0.6667, 0.5, 0.4815], ["Si", 0.8333, 0.8333, 0.4815], ["Si", 0.6667, 1.0, 0.4815], ["Si", 0.8333, 0.3333, 0.4815], ["Si", 0.0, 0.6667, 0.4815], ["Si", 0.0, 0.1667, 0.4815], ["C", 0.1667, 0.6667, 0.4679], ["C", 0.3333, 0.0, 0.4679], ["C", 0.1667, 0.1667, 0.4679], ["C", 0.3333, 0.5, 0.4679], ["C", 0.5, 0.8333, 0.4679], ["C", 0.5, 0.3333, 0.4679], ["C", 0.6667, 0.6667, 0.4679], ["C", 0.8333, 0.0, 0.4679], ["C", 0.6667, 0.1667, 0.4679], ["C", 0.8333, 0.5, 0.4679], ["C", 0.0, 0.8333, 0.4679], ["C", 0.0, 0.3333, 0.4679], ["Si", 0.1667, 0.6667, 0.4273], ["Si", 0.3333, 0.0, 0.4273], ["Si", 0.1667, 0.1667, 0.4273], ["Si", 0.3333, 0.5, 0.4273], ["Si", 0.5, 0.8333, 0.4273], ["Si", 0.5, 0.3333, 0.4273], ["Si", 0.6667, 0.6667, 0.4273], ["Si", 0.8333, 0.0, 0.4273], ["Si", 0.6667, 0.1667, 0.4273], ["Si", 0.8333, 0.5, 0.4273], ["Si", 0.0, 0.8333, 0.4273], ["Si", 0.0, 0.3333, 0.4273], ["C", 1.0, 0.5, 0.4139], ["C", 0.1667, 0.8333, 0.4139], ["C", 0.0, 0.0, 0.4139], ["C", 0.1667, 0.3333, 0.4139], ["C", 0.3333, 0.6667, 0.4139], ["C", 0.3333, 0.1667, 0.4139], ["C", 0.5, 0.5, 0.4139], ["C", 0.6667, 0.8333, 0.4139], ["C", 0.5, 1.0, 0.4139], ["C", 0.6667, 0.3333, 0.4139], ["C", 0.8333, 0.6667, 0.4139], ["C", 0.8333, 0.1667, 0.4139], ["Si", 1.0, 0.5, 0.3731], ["Si", 0.1667, 0.8333, 0.3731], ["Si", 0.0, 0.0, 0.3731], ["Si", 0.1667, 0.3333, 0.3731], ["Si", 0.3333, 0.6667, 0.3731], ["Si", 0.3333, 0.1667, 0.3731], ["Si", 0.5, 0.5, 0.3731], ["Si", 0.6667, 0.8333, 0.3731], ["Si", 0.5, 1.0, 0.3731], ["Si", 0.6667, 0.3333, 0.3731], ["Si", 0.8333, 0.6667, 0.3731], ["Si", 0.8333, 0.1667, 0.3731], ["C", 0.1667, 0.6667, 0.3595], ["C", 0.3333, 0.0, 0.3595], ["C", 0.1667, 0.1667, 0.3595], ["C", 0.3333, 0.5, 0.3595], ["C", 0.5, 0.8333, 0.3595], ["C", 0.5, 0.3333, 0.3595], ["C", 0.6667, 0.6667, 0.3595], ["C", 0.8333, 0.0, 0.3595], ["C", 0.6667, 0.1667, 0.3595], ["C", 0.8333, 0.5, 0.3595], ["C", 0.0, 0.8333, 0.3595], ["C", 0.0, 0.3333, 0.3595], ["H", 0.1667, 0.6667, 0.3365], ["H", 0.3333, 0.0, 0.3365], ["H", 0.1667, 0.1667, 0.3365], ["H", 0.3333, 0.5, 0.3365], ["H", 0.5, 0.8333, 0.3365], ["H", 0.5, 0.3333, 0.3365], ["H", 0.6667, 0.6667, 0.3365], ["H", 0.8333, 0.0, 0.3365], ["H", 0.6667, 0.1667, 0.3365], ["H", 0.8333, 0.5, 0.3365], ["H", 0.0, 0.8333, 0.3365], ["H", 0.0, 0.3333, 0.3365], ["Si", 0.0016, 0.4996, 0.9979], ["Si", 0.1645, 0.8401, 0.0009], ["Si", 0.0017, 0.0092, 0.0002], ["Si", 0.1741, 0.3385, 0.9993], ["Si", 0.3431, 0.665, 0.9995], ["Si", 0.3329, 0.1719, 0.0008], ["Si", 0.5089, 0.5, 0.0013], ["Si", 0.6719, 0.8307, 0.0], ["Si", 0.4954, 0.995, 0.9993], ["Si", 0.6621, 0.3264, 0.9994], ["Si", 0.8352, 0.6676, 0.9993], ["Si", 0.8279, 0.1623, 0.9994], ["C", 0.1707, 0.669, 0.0112], ["C", 0.3335, 0.0022, 0.0134], ["C", 0.1676, 0.1712, 0.0142], ["C", 0.339, 0.5005, 0.0139], ["C", 0.5035, 0.8331, 0.013], ["C", 0.502, 0.3321, 0.0146], ["C", 0.6715, 0.6671, 0.0144], ["C", 0.833, 0.0008, 0.0139], ["C", 0.6628, 0.1619, 0.0132], ["C", 0.8337, 0.4979, 0.0119], ["C", 0.9983, 0.8369, 0.0136], ["C", 0.0006, 0.3328, 0.0117], ["Si", 0.1673, 0.6668, 0.0534], ["Si", 0.3337, 0.0006, 0.0542], ["Si", 0.1667, 0.1677, 0.0544], ["Si", 0.3342, 0.5, 0.0543], ["Si", 0.5007, 0.8334, 0.0539], ["Si", 0.5005, 0.3331, 0.0546], ["Si", 0.6678, 0.6669, 0.0545], ["Si", 0.8331, 0.0002, 0.0542], ["Si", 0.6657, 0.1656, 0.054], ["Si", 0.8333, 0.4995, 0.0534], ["Si", 0.9993, 0.834, 0.0542], ["Si", 1.0, 0.3332, 0.0534], ["C", 0.1667, 0.5, 0.0676], ["C", 0.3333, 0.8333, 0.0676], ["C", 0.1667, 1.0, 0.0676], ["C", 0.3333, 0.3333, 0.0676], ["C", 0.5, 0.6667, 0.0676], ["C", 0.5, 0.1667, 0.0676], ["C", 0.6667, 0.5, 0.0676], ["C", 0.8333, 0.8333, 0.0676], ["C", 0.6667, 1.0, 0.0676], ["C", 0.8333, 0.3333, 0.0676], ["C", 0.0, 0.6667, 0.0676], ["C", 0.0, 0.1667, 0.0676], ["Si", 0.1667, 0.5, 0.1084], ["Si", 0.3333, 0.8333, 0.1084], ["Si", 0.1667, 1.0, 0.1084], ["Si", 0.3333, 0.3333, 0.1084], ["Si", 0.5, 0.6667, 0.1084], ["Si", 0.5, 0.1667, 0.1084], ["Si", 0.6667, 0.5, 0.1084], ["Si", 0.8333, 0.8333, 0.1084], ["Si", 0.6667, 1.0, 0.1084], ["Si", 0.8333, 0.3333, 0.1084], ["Si", 0.0, 0.6667, 0.1084], ["Si", 0.0, 0.1667, 0.1084], ["C", 0.1667, 0.6667, 0.122], ["C", 0.3333, 0.0, 0.122], ["C", 0.1667, 0.1667, 0.122], ["C", 0.3333, 0.5, 0.122], ["C", 0.5, 0.8333, 0.122], ["C", 0.5, 0.3333, 0.122], ["C", 0.6667, 0.6667, 0.122], ["C", 0.8333, 0.0, 0.122], ["C", 0.6667, 0.1667, 0.122], ["C", 0.8333, 0.5, 0.122], ["C", 0.0, 0.8333, 0.122], ["C", 0.0, 0.3333, 0.122], ["Si", 0.1667, 0.6667, 0.1626], ["Si", 0.3333, 0.0, 0.1626], ["Si", 0.1667, 0.1667, 0.1626], ["Si", 0.3333, 0.5, 0.1626], ["Si", 0.5, 0.8333, 0.1626], ["Si", 0.5, 0.3333, 0.1626], ["Si", 0.6667, 0.6667, 0.1626], ["Si", 0.8333, 0.0, 0.1626], ["Si", 0.6667, 0.1667, 0.1626], ["Si", 0.8333, 0.5, 0.1626], ["Si", 0.0, 0.8333, 0.1626], ["Si", 0.0, 0.3333, 0.1626], ["C", 1.0, 0.5, 0.176], ["C", 0.1667, 0.8333, 0.176], ["C", 0.0, 0.0, 0.176], ["C", 0.1667, 0.3333, 0.176], ["C", 0.3333, 0.6667, 0.176], ["C", 0.3333, 0.1667, 0.176], ["C", 0.5, 0.5, 0.176], ["C", 0.6667, 0.8333, 0.176], ["C", 0.5, 1.0, 0.176], ["C", 0.6667, 0.3333, 0.176], ["C", 0.8333, 0.6667, 0.176], ["C", 0.8333, 0.1667, 0.176], ["Si", 1.0, 0.5, 0.2168], ["Si", 0.1667, 0.8333, 0.2168], ["Si", 0.0, 0.0, 0.2168], ["Si", 0.1667, 0.3333, 0.2168], ["Si", 0.3333, 0.6667, 0.2168], ["Si", 0.3333, 0.1667, 0.2168], ["Si", 0.5, 0.5, 0.2168], ["Si", 0.6667, 0.8333, 0.2168], ["Si", 0.5, 1.0, 0.2168], ["Si", 0.6667, 0.3333, 0.2168], ["Si", 0.8333, 0.6667, 0.2168], ["Si", 0.8333, 0.1667, 0.2168], ["C", 0.1667, 0.6667, 0.2304], ["C", 0.3333, 0.0, 0.2304], ["C", 0.1667, 0.1667, 0.2304], ["C", 0.3333, 0.5, 0.2304], ["C", 0.5, 0.8333, 0.2304], ["C", 0.5, 0.3333, 0.2304], ["C", 0.6667, 0.6667, 0.2304], ["C", 0.8333, 0.0, 0.2304], ["C", 0.6667, 0.1667, 0.2304], ["C", 0.8333, 0.5, 0.2304], ["C", 0.0, 0.8333, 0.2304], ["C", 0.0, 0.3333, 0.2304], ["H", 0.1667, 0.6667, 0.2534], ["H", 0.3333, 0.0, 0.2534], ["H", 0.1667, 0.1667, 0.2534], ["H", 0.3333, 0.5, 0.2534], ["H", 0.5, 0.8333, 0.2534], ["H", 0.5, 0.3333, 0.2534], ["H", 0.6667, 0.6667, 0.2534], ["H", 0.8333, 0.0, 0.2534], ["H", 0.6667, 0.1667, 0.2534], ["H", 0.8333, 0.5, 0.2534], ["H", 0.0, 0.8333, 0.2534], ["H", 0.0, 0.3333, 0.2534], ["O", 0.1877, 0.9988, 0.914], ["O", 0.8851, 0.3397, 0.9033], ["Nd", 0.1181, 0.8993, 0.7218], ["Nd", 0.6812, 0.6168, 0.7273], ["O", 0.1917, 0.3563, 0.9639], ["Nd", 0.9906, 0.6776, 0.8633], ["O", 0.5307, 0.5012, 0.9668], ["O", 0.9387, 0.8641, 0.8517], ["O", 0.5328, 0.364, 0.9097], ["O", 0.0202, 0.6855, 0.9109], ["O", 0.4049, 0.8866, 0.8094], ["Y", 0.99, 0.2778, 0.7841], ["O", 0.189, 0.7258, 0.7448], ["O", 0.812, 0.1536, 0.6259], ["Y", 0.6187, 0.9656, 0.6565], ["O", 0.812, 0.1497, 0.9641], ["O", 0.4882, 0.0063, 0.6256], ["O", 0.6508, 0.3315, 0.624], ["O", 0.6616, 0.819, 0.6266], ["O", 0.3665, 0.2604, 0.8506], ["Y", 0.2764, 0.2951, 0.7085], ["Nd", 0.6409, 0.947, 0.9326], ["O", 0.5206, 0.582, 0.8477], ["Nd", 0.5499, 0.2117, 0.7299], ["Nd", 0.0046, 0.2399, 0.9325], ["O", 0.8825, 0.8423, 0.7143], ["O", 0.7599, 0.6291, 0.8885], ["O", 0.2708, 0.8755, 0.6887], ["Nd", 0.4154, 0.8494, 0.8608], ["O", 0.4976, 0.2773, 0.7818], ["Nd", 0.433, 0.1376, 0.932], ["O", 0.2395, 0.9205, 0.8565], ["O", 0.3294, 0.6612, 0.6235], ["O", 0.6488, 0.3071, 0.9643], ["O", 0.8331, 0.6654, 0.626], ["Nd", 0.0192, 0.2258, 0.6567], ["Nd", 0.1497, 0.0804, 0.8755], ["O", 0.4705, 0.2831, 0.6892], ["O", 0.2395, 0.4382, 0.6809], ["O", 0.6321, 0.1686, 0.8217], ["Y", 0.1853, 0.6874, 0.6552], ["O", 0.5044, 0.7444, 0.8991], ["Nd", 0.2279, 0.6657, 0.7914], ["Nd", 0.9853, 0.4735, 0.7253], ["O", 0.7852, 0.4454, 0.8457], ["O", 0.0003, 0.6115, 0.6858], ["Nd", 0.7828, 0.2189, 0.8623], ["Y", 0.6371, 0.0064, 0.7922], ["Nd", 0.3701, 0.0912, 0.818], ["Y", 0.3004, 0.2913, 0.7726], ["Y", 0.858, 0.8344, 0.6598], ["O", 0.1009, 0.2727, 0.7451], ["Nd", 0.438, 0.55, 0.6506], ["Nd", 0.7931, 0.477, 0.9311], ["Nd", 0.4068, 0.4957, 0.9311], ["O", 0.8445, 0.672, 0.9638], ["Y", 0.937, 0.9937, 0.8157], ["O", 0.9958, 0.0046, 0.6259], ["Nd", 0.8347, 0.0667, 0.7236], ["O", 0.9844, 0.2164, 0.8316], ["O", 0.7524, 0.4467, 0.7274], ["O", 0.478, 0.9787, 0.9634], ["O", 0.1537, 0.852, 0.9654], ["O", 0.4364, 0.464, 0.74], ["O", 0.6734, 0.6162, 0.6758], ["O", 0.5726, 0.0529, 0.8889], ["O", 0.3389, 0.2098, 0.6215], ["O", 0.3573, 0.6587, 0.9639], ["Nd", 0.7427, 0.4077, 0.7937], ["O", 0.7571, 0.2119, 0.7631], ["O", 0.0088, 0.5054, 0.9619], ["O", 0.5896, 0.0244, 0.7069], ["O", 0.7294, 0.6224, 0.7817], ["O", 0.2737, 0.4644, 0.7979], ["O", 0.2014, 0.6209, 0.8459], ["O", 0.3295, 0.1856, 0.9663], ["O", 0.8511, 0.0317, 0.7773], ["O", 0.8675, 0.974, 0.9052], ["O", 0.5306, 0.8031, 0.7638], ["O", 0.292, 0.1281, 0.7389], ["Nd", 0.3317, 0.0786, 0.6576], ["Nd", 0.244, 0.4255, 0.8503], ["O", 0.902, 0.2779, 0.6969], ["O", 0.1733, 0.842, 0.6261], ["O", 0.685, 0.8907, 0.8297], ["Nd", 0.7764, 0.4656, 0.661], ["Nd", 0.5563, 0.6536, 0.7986], ["Nd", 0.4069, 0.792, 0.7192], ["O", 0.1993, 0.3245, 0.8964], ["O", 0.9996, 0.5071, 0.6274], ["O", 0.9902, 0.4821, 0.782], ["O", 0.8152, 0.9978, 0.6755], ["Nd", 0.2035, 0.7117, 0.9397], ["O", 0.1625, 0.1057, 0.802], ["O", 0.0035, 0.0303, 0.9652], ["O", 0.1923, 0.3578, 0.6232], ["Y", 0.5858, 0.4312, 0.8658], ["Y", 0.9727, 0.8648, 0.9364], ["Y", 0.7162, 0.7918, 0.8732], ["O", 0.4487, 0.7501, 0.6741], ["O", 0.1366, 0.0885, 0.6843], ["O", 0.6801, 0.8228, 0.9651]]}, "structure_after_r2scan": {"lattice_angstrom": [[9.228, 5.328, 0.0], [-9.228, 5.328, 0.0], [0.0, 0.0, 46.456]], "sites_fractional": [["Si", 0.997, 0.4985, 0.5922], ["Si", 0.1664, 0.8365, 0.5912], ["Si", 0.9975, 0.9994, 0.5916], ["Si", 0.1668, 0.3353, 0.5898], ["Si", 0.3339, 0.6694, 0.5902], ["Si", 0.3292, 0.1737, 0.5893], ["Si", 0.5009, 0.499, 0.5801], ["Si", 0.6662, 0.8317, 0.5909], ["Si", 0.4984, 0.0023, 0.5909], ["Si", 0.6641, 0.3313, 0.5903], ["Si", 0.8359, 0.6641, 0.5916], ["Si", 0.8296, 0.1638, 0.592], ["C", 0.1653, 0.6671, 0.5777], ["C", 0.3322, 0.0037, 0.5773], ["C", 0.1615, 0.1666, 0.576], ["C", 0.3342, 0.5025, 0.5757], ["C", 0.5005, 0.8349, 0.5771], ["C", 0.5, 0.3324, 0.5747], ["C", 0.6695, 0.6672, 0.5768], ["C", 0.8311, 0.9984, 0.5772], ["C", 0.6655, 0.1661, 0.5769], ["C", 0.8322, 0.4985, 0.5771], ["C", 0.9989, 0.8331, 0.5775], ["C", 0.9974, 0.3328, 0.5777], ["Si", 0.166, 0.6669, 0.5365], ["Si", 0.3326, 0.0002, 0.5363], ["Si", 0.1643, 0.1655, 0.5359], ["Si", 0.3328, 0.5003, 0.5345], ["Si", 0.5004, 0.8346, 0.5362], ["Si", 0.5002, 0.3323, 0.5343], ["Si", 0.6682, 0.6675, 0.5349], ["Si", 0.8329, 0.0002, 0.5365], ["Si", 0.6671, 0.1665, 0.5363], ["Si", 0.8341, 0.4997, 0.5364], ["Si", 0.0002, 0.8332, 0.5365], ["Si", 0.9985, 0.3324, 0.5366], ["C", 0.1667, 0.5, 0.5223], ["C", 0.3333, 0.8333, 0.5223], ["C", 0.1667, 1.0, 0.5223], ["C", 0.3333, 0.3333, 0.5223], ["C", 0.5, 0.6667, 0.5223], ["C", 0.5, 0.1667, 0.5223], ["C", 0.6667, 0.5, 0.5223], ["C", 0.8333, 0.8333, 0.5223], ["C", 0.6667, 1.0, 0.5223], ["C", 0.8333, 0.3333, 0.5223], ["C", 0.0, 0.6667, 0.5223], ["C", 0.0, 0.1667, 0.5223], ["Si", 0.1667, 0.5, 0.4815], ["Si", 0.3333, 0.8333, 0.4815], ["Si", 0.1667, 1.0, 0.4815], ["Si", 0.3333, 0.3333, 0.4815], ["Si", 0.5, 0.6667, 0.4815], ["Si", 0.5, 0.1667, 0.4815], ["Si", 0.6667, 0.5, 0.4815], ["Si", 0.8333, 0.8333, 0.4815], ["Si", 0.6667, 1.0, 0.4815], ["Si", 0.8333, 0.3333, 0.4815], ["Si", 0.0, 0.6667, 0.4815], ["Si", 0.0, 0.1667, 0.4815], ["C", 0.1667, 0.6667, 0.4679], ["C", 0.3333, 0.0, 0.4679], ["C", 0.1667, 0.1667, 0.4679], ["C", 0.3333, 0.5, 0.4679], ["C", 0.5, 0.8333, 0.4679], ["C", 0.5, 0.3333, 0.4679], ["C", 0.6667, 0.6667, 0.4679], ["C", 0.8333, 0.0, 0.4679], ["C", 0.6667, 0.1667, 0.4679], ["C", 0.8333, 0.5, 0.4679], ["C", 0.0, 0.8333, 0.4679], ["C", 0.0, 0.3333, 0.4679], ["Si", 0.1667, 0.6667, 0.4273], ["Si", 0.3333, 0.0, 0.4273], ["Si", 0.1667, 0.1667, 0.4273], ["Si", 0.3333, 0.5, 0.4273], ["Si", 0.5, 0.8333, 0.4273], ["Si", 0.5, 0.3333, 0.4273], ["Si", 0.6667, 0.6667, 0.4273], ["Si", 0.8333, 0.0, 0.4273], ["Si", 0.6667, 0.1667, 0.4273], ["Si", 0.8333, 0.5, 0.4273], ["Si", 0.0, 0.8333, 0.4273], ["Si", 0.0, 0.3333, 0.4273], ["C", 1.0, 0.5, 0.4139], ["C", 0.1667, 0.8333, 0.4139], ["C", 0.0, 0.0, 0.4139], ["C", 0.1667, 0.3333, 0.4139], ["C", 0.3333, 0.6667, 0.4139], ["C", 0.3333, 0.1667, 0.4139], ["C", 0.5, 0.5, 0.4139], ["C", 0.6667, 0.8333, 0.4139], ["C", 0.5, 1.0, 0.4139], ["C", 0.6667, 0.3333, 0.4139], ["C", 0.8333, 0.6667, 0.4139], ["C", 0.8333, 0.1667, 0.4139], ["Si", 1.0, 0.5, 0.3731], ["Si", 0.1667, 0.8333, 0.3731], ["Si", 0.0, 0.0, 0.3731], ["Si", 0.1667, 0.3333, 0.3731], ["Si", 0.3333, 0.6667, 0.3731], ["Si", 0.3333, 0.1667, 0.3731], ["Si", 0.5, 0.5, 0.3731], ["Si", 0.6667, 0.8333, 0.3731], ["Si", 0.5, 1.0, 0.3731], ["Si", 0.6667, 0.3333, 0.3731], ["Si", 0.8333, 0.6667, 0.3731], ["Si", 0.8333, 0.1667, 0.3731], ["C", 0.1667, 0.6667, 0.3595], ["C", 0.3333, 0.0, 0.3595], ["C", 0.1667, 0.1667, 0.3595], ["C", 0.3333, 0.5, 0.3595], ["C", 0.5, 0.8333, 0.3595], ["C", 0.5, 0.3333, 0.3595], ["C", 0.6667, 0.6667, 0.3595], ["C", 0.8333, 0.0, 0.3595], ["C", 0.6667, 0.1667, 0.3595], ["C", 0.8333, 0.5, 0.3595], ["C", 0.0, 0.8333, 0.3595], ["C", 0.0, 0.3333, 0.3595], ["H", 0.1667, 0.6667, 0.3365], ["H", 0.3333, 0.0, 0.3365], ["H", 0.1667, 0.1667, 0.3365], ["H", 0.3333, 0.5, 0.3365], ["H", 0.5, 0.8333, 0.3365], ["H", 0.5, 0.3333, 0.3365], ["H", 0.6667, 0.6667, 0.3365], ["H", 0.8333, 0.0, 0.3365], ["H", 0.6667, 0.1667, 0.3365], ["H", 0.8333, 0.5, 0.3365], ["H", 0.0, 0.8333, 0.3365], ["H", 0.0, 0.3333, 0.3365], ["Si", 0.994, 0.4923, 0.9992], ["Si", 0.1659, 0.839, 0.0003], ["Si", 0.0012, 0.0066, 0.0003], ["Si", 0.1703, 0.3366, 0.9988], ["Si", 0.346, 0.6652, 0.9987], ["Si", 0.3322, 0.1723, 0.0011], ["Si", 0.5081, 0.4989, 0.0009], ["Si", 0.6744, 0.8297, 0.0004], ["Si", 0.4979, 0.996, 0.9994], ["Si", 0.6606, 0.3248, 0.9997], ["Si", 0.8343, 0.6638, 0.9993], ["Si", 0.8264, 0.1585, 0.999], ["C", 0.1695, 0.6658, 0.0102], ["C", 0.3339, 0.0017, 0.0131], ["C", 0.1663, 0.1701, 0.0141], ["C", 0.3375, 0.4989, 0.0132], ["C", 0.5046, 0.8328, 0.0128], ["C", 0.5011, 0.3316, 0.0147], ["C", 0.6711, 0.6648, 0.0144], ["C", 0.8338, 0.9995, 0.0142], ["C", 0.6638, 0.1617, 0.0134], ["C", 0.8309, 0.4956, 0.0128], ["C", 0.9989, 0.8348, 0.0131], ["C", 0.9982, 0.3292, 0.012], ["Si", 0.1674, 0.6663, 0.0531], ["Si", 0.3337, 0.0007, 0.054], ["Si", 0.1663, 0.1677, 0.0543], ["Si", 0.334, 0.4996, 0.0539], ["Si", 0.501, 0.8333, 0.0538], ["Si", 0.5004, 0.3331, 0.0545], ["Si", 0.6678, 0.6663, 0.0544], ["Si", 0.8334, 0.0001, 0.0542], ["Si", 0.666, 0.1654, 0.054], ["Si", 0.8323, 0.4988, 0.0538], ["Si", 0.9992, 0.8337, 0.0539], ["Si", 0.9993, 0.3319, 0.0535], ["C", 0.1667, 0.5, 0.0676], ["C", 0.3333, 0.8333, 0.0676], ["C", 0.1667, 1.0, 0.0676], ["C", 0.3333, 0.3333, 0.0676], ["C", 0.5, 0.6667, 0.0676], ["C", 0.5, 0.1667, 0.0676], ["C", 0.6667, 0.5, 0.0676], ["C", 0.8333, 0.8333, 0.0676], ["C", 0.6667, 1.0, 0.0676], ["C", 0.8333, 0.3333, 0.0676], ["C", 0.0, 0.6667, 0.0676], ["C", 0.0, 0.1667, 0.0676], ["Si", 0.1667, 0.5, 0.1084], ["Si", 0.3333, 0.8333, 0.1084], ["Si", 0.1667, 1.0, 0.1084], ["Si", 0.3333, 0.3333, 0.1084], ["Si", 0.5, 0.6667, 0.1084], ["Si", 0.5, 0.1667, 0.1084], ["Si", 0.6667, 0.5, 0.1084], ["Si", 0.8333, 0.8333, 0.1084], ["Si", 0.6667, 1.0, 0.1084], ["Si", 0.8333, 0.3333, 0.1084], ["Si", 0.0, 0.6667, 0.1084], ["Si", 0.0, 0.1667, 0.1084], ["C", 0.1667, 0.6667, 0.122], ["C", 0.3333, 0.0, 0.122], ["C", 0.1667, 0.1667, 0.122], ["C", 0.3333, 0.5, 0.122], ["C", 0.5, 0.8333, 0.122], ["C", 0.5, 0.3333, 0.122], ["C", 0.6667, 0.6667, 0.122], ["C", 0.8333, 0.0, 0.122], ["C", 0.6667, 0.1667, 0.122], ["C", 0.8333, 0.5, 0.122], ["C", 0.0, 0.8333, 0.122], ["C", 0.0, 0.3333, 0.122], ["Si", 0.1667, 0.6667, 0.1626], ["Si", 0.3333, 0.0, 0.1626], ["Si", 0.1667, 0.1667, 0.1626], ["Si", 0.3333, 0.5, 0.1626], ["Si", 0.5, 0.8333, 0.1626], ["Si", 0.5, 0.3333, 0.1626], ["Si", 0.6667, 0.6667, 0.1626], ["Si", 0.8333, 0.0, 0.1626], ["Si", 0.6667, 0.1667, 0.1626], ["Si", 0.8333, 0.5, 0.1626], ["Si", 0.0, 0.8333, 0.1626], ["Si", 0.0, 0.3333, 0.1626], ["C", 1.0, 0.5, 0.176], ["C", 0.1667, 0.8333, 0.176], ["C", 0.0, 0.0, 0.176], ["C", 0.1667, 0.3333, 0.176], ["C", 0.3333, 0.6667, 0.176], ["C", 0.3333, 0.1667, 0.176], ["C", 0.5, 0.5, 0.176], ["C", 0.6667, 0.8333, 0.176], ["C", 0.5, 1.0, 0.176], ["C", 0.6667, 0.3333, 0.176], ["C", 0.8333, 0.6667, 0.176], ["C", 0.8333, 0.1667, 0.176], ["Si", 1.0, 0.5, 0.2168], ["Si", 0.1667, 0.8333, 0.2168], ["Si", 0.0, 0.0, 0.2168], ["Si", 0.1667, 0.3333, 0.2168], ["Si", 0.3333, 0.6667, 0.2168], ["Si", 0.3333, 0.1667, 0.2168], ["Si", 0.5, 0.5, 0.2168], ["Si", 0.6667, 0.8333, 0.2168], ["Si", 0.5, 1.0, 0.2168], ["Si", 0.6667, 0.3333, 0.2168], ["Si", 0.8333, 0.6667, 0.2168], ["Si", 0.8333, 0.1667, 0.2168], ["C", 0.1667, 0.6667, 0.2304], ["C", 0.3333, 0.0, 0.2304], ["C", 0.1667, 0.1667, 0.2304], ["C", 0.3333, 0.5, 0.2304], ["C", 0.5, 0.8333, 0.2304], ["C", 0.5, 0.3333, 0.2304], ["C", 0.6667, 0.6667, 0.2304], ["C", 0.8333, 0.0, 0.2304], ["C", 0.6667, 0.1667, 0.2304], ["C", 0.8333, 0.5, 0.2304], ["C", 0.0, 0.8333, 0.2304], ["C", 0.0, 0.3333, 0.2304], ["H", 0.1667, 0.6667, 0.2534], ["H", 0.3333, 0.0, 0.2534], ["H", 0.1667, 0.1667, 0.2534], ["H", 0.3333, 0.5, 0.2534], ["H", 0.5, 0.8333, 0.2534], ["H", 0.5, 0.3333, 0.2534], ["H", 0.6667, 0.6667, 0.2534], ["H", 0.8333, 0.0, 0.2534], ["H", 0.6667, 0.1667, 0.2534], ["H", 0.8333, 0.5, 0.2534], ["H", 0.0, 0.8333, 0.2534], ["H", 0.0, 0.3333, 0.2534], ["O", 0.1864, 0.0045, 0.9154], ["O", 0.8704, 0.3173, 0.9053], ["Nd", 0.1262, 0.8752, 0.7181], ["Nd", 0.6877, 0.5938, 0.7279], ["O", 0.1791, 0.3542, 0.9629], ["Nd", 0.99, 0.6609, 0.8639], ["O", 0.5287, 0.5016, 0.9665], ["O", 0.9409, 0.849, 0.8533], ["O", 0.5298, 0.3492, 0.9106], ["O", 0.0203, 0.6745, 0.9106], ["O", 0.403, 0.8624, 0.8118], ["Y", 0.9928, 0.2545, 0.7843], ["O", 0.192, 0.7013, 0.7432], ["O", 0.8219, 0.1517, 0.6272], ["Y", 0.6268, 0.9495, 0.6554], ["O", 0.8084, 0.1392, 0.9639], ["O", 0.4944, 0.0003, 0.6263], ["O", 0.6451, 0.3266, 0.6247], ["O", 0.6624, 0.8113, 0.6262], ["O", 0.3676, 0.234, 0.8511], ["Y", 0.292, 0.2654, 0.7081], ["Nd", 0.6209, 0.9178, 0.9336], ["O", 0.5095, 0.5527, 0.8483], ["Nd", 0.5573, 0.194, 0.7324], ["Nd", 0.9921, 0.2094, 0.932], ["O", 0.8871, 0.8273, 0.7163], ["O", 0.7579, 0.6102, 0.8882], ["O", 0.2943, 0.8634, 0.6864], ["Nd", 0.4023, 0.816, 0.8617], ["O", 0.5027, 0.2424, 0.783], ["Nd", 0.4233, 0.1272, 0.9346], ["O", 0.2391, 0.8966, 0.8589], ["O", 0.3376, 0.6635, 0.6252], ["O", 0.6443, 0.3048, 0.9648], ["O", 0.833, 0.6595, 0.6267], ["Nd", 0.0302, 0.207, 0.6572], ["Nd", 0.1509, 0.0626, 0.874], ["O", 0.4837, 0.2482, 0.689], ["O", 0.26, 0.4085, 0.681], ["O", 0.6417, 0.1426, 0.8219], ["Y", 0.176, 0.6797, 0.6537], ["O", 0.4956, 0.7131, 0.9005], ["Nd", 0.2439, 0.6426, 0.7897], ["Nd", 0.9855, 0.4649, 0.7259], ["O", 0.7865, 0.4233, 0.8459], ["O", 0.0027, 0.6176, 0.687], ["Nd", 0.7873, 0.1967, 0.8634], ["Y", 0.634, 0.9753, 0.7921], ["Nd", 0.3795, 0.0675, 0.8203], ["Y", 0.3011, 0.2512, 0.7729], ["Y", 0.868, 0.8251, 0.6615], ["O", 0.1064, 0.2324, 0.7469], ["Nd", 0.4406, 0.542, 0.6511], ["Nd", 0.7855, 0.4639, 0.931], ["Nd", 0.391, 0.475, 0.9316], ["O", 0.8472, 0.6622, 0.9637], ["Y", 0.939, 0.9598, 0.8139], ["O", 0.9937, 0.9985, 0.6267], ["Nd", 0.853, 0.0552, 0.7245], ["O", 0.9896, 0.1834, 0.8316], ["O", 0.7571, 0.4279, 0.7259], ["O", 0.4853, 0.9834, 0.9634], ["O", 0.1598, 0.8493, 0.9647], ["O", 0.4503, 0.4197, 0.7404], ["O", 0.6751, 0.597, 0.6763], ["O", 0.5842, 0.02, 0.8861], ["O", 0.3354, 0.2083, 0.623], ["O", 0.3667, 0.6639, 0.9628], ["Nd", 0.75, 0.3791, 0.7952], ["O", 0.7701, 0.2012, 0.7651], ["O", 0.9844, 0.4848, 0.9633], ["O", 0.6034, 0.0071, 0.7183], ["O", 0.7291, 0.5877, 0.782], ["O", 0.2811, 0.4368, 0.7977], ["O", 0.1978, 0.5927, 0.8454], ["O", 0.3263, 0.1906, 0.9666], ["O", 0.8474, 0.0046, 0.7767], ["O", 0.854, 0.9582, 0.9065], ["O", 0.4932, 0.7494, 0.7676], ["O", 0.2984, 0.0925, 0.7387], ["Nd", 0.3486, 0.0686, 0.6558], ["Nd", 0.2432, 0.4034, 0.8496], ["O", 0.9352, 0.271, 0.6985], ["O", 0.1731, 0.8422, 0.6267], ["O", 0.6846, 0.8497, 0.8268], ["Nd", 0.7779, 0.4614, 0.6608], ["Nd", 0.5546, 0.6178, 0.7997], ["Nd", 0.416, 0.7812, 0.7196], ["O", 0.1884, 0.3021, 0.8953], ["O", 0.9926, 0.5041, 0.6277], ["O", 0.0011, 0.4632, 0.781], ["O", 0.8211, 0.9866, 0.6764], ["Nd", 0.1742, 0.6729, 0.9437], ["O", 0.1685, 0.0614, 0.8025], ["O", 0.0041, 0.025, 0.9651], ["O", 0.1878, 0.3603, 0.6239], ["Y", 0.5839, 0.4094, 0.8667], ["Y", 0.9741, 0.8574, 0.9366], ["Y", 0.7129, 0.7739, 0.8739], ["O", 0.485, 0.7363, 0.6777], ["O", 0.143, 0.0578, 0.6832], ["O", 0.6915, 0.822, 0.9659]]}, "definitions": "The barrier for holes is the channel's valence edge less the insulator's, and that for electrons is the insulator's conduction edge less the channel's. By our own rule, the glass's valence edge passes over one filled level for every 20 anions, which in oxides usually puts it 0.2 to 0.7 eV under the highest, and with nitrogen can put it further. Its conduction edge passes over up to as many empty levels that are spread over fewer than ten atoms.", "notes_on_the_results": {"caveats": ["Half or more of this design's stacks partly crystallised, so its mean barriers aren't those of a wholly amorphous insulator."]}, "run_times": ["r²SCAN and HSE06 on the channel's crystal in our DFT code (8 atoms): 8 s on 16 vCPUs (Intel Xeon).", "melt, quench and vibrations of the glass with PET-MAD, 6 runs (100 atoms): 1,674 to 1,857 s each on 4 vCPUs (AMD EPYC).", "r²SCAN relaxation of the glass in our DFT code, 6 runs (100 atoms): 216 to 1,035 s each on 16 vCPUs (Intel Xeon).", "levels of the glass in our DFT code, once with HSE06 and twice with dielectric-dependent PBE0, 6 runs (100 atoms): 353 to 1,358 s each on 16 vCPUs (Intel Xeon).", "melt and quench of the insulator on the channel with PET-MAD, 10 runs (270 atoms): 1,074 to 1,555 s each on 16 vCPUs (AMD EPYC).", "r²SCAN relaxation of the stack in our DFT code, 10 runs (366 atoms): 333 to 855 s each on 16 vCPUs (Intel Xeon)."]}